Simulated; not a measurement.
{"formula": "MgRhPdSb", "space_group": "F-43m", "property": "plasma frequency and Fermi velocity", "method": {"name": "r²SCAN", "program": "The DFT code and BoltzTraP2 26.3.1", "known_error": "In our tests on 28 metals, its plasma frequencies missed the measured ones by 13% in the median and were mostly too high, most of all in the magnets Fe and FeSn, at 1.7 and 2.6 times the measured."}, "notes": ["BoltzTraP2 interpolated the bands from 120 irreducible k-points. The sums over the Fermi surface are at 300 K, without spin–orbit coupling. The plasma frequency is Drude's, unscreened. All electrons are taken to have one mean free path λ, which isn't calculated. Correlations that make electrons heavier are left out."], "values": {"plasma_frequency_eV": 5.68, "rms_fermi_velocity_1e5_m_per_s": 5.74, "resistivity_times_mean_free_path_1e-16_ohm_m2": 9.1}, "structure": {"cell": {"a": 6.395}, "sites": [["Mg", "4a", 0, 0, 0], ["Rh", "4c", 0.25, 0.25, 0.25], ["Pd", "4d", 0.75, 0.75, 0.75], ["Sb", "4b", 0.5, 0.5, 0.5]], "relaxed_in": "r²SCAN", "starting_structure": "a calculated one from the Alexandria database"}, "ground_state": {"method": "r²SCAN", "program": "dft", "energy_above_hull_meV_per_atom": 109, "magnetic_order": "none"}, "notes_on_the_results": {"notes": ["On their own k-mesh, these sums have 0.61 states per eV and atom at the Fermi level."]}, "run_times": {"this_property": ["r²SCAN single point with band energies, 3 runs (4 atoms, 9×9×9 k-mesh): from 8 s (bands at 47 k-points) to 25 s (bands at 120 k-points) on 4 vCPUs, summing to 48 s.", "BoltzTraP2, band interpolation and Boltzmann transport, 2 runs (4 atoms, 3 bands): 10 s (120 irreducible k-points) and 11 s (47 irreducible k-points) on 4 vCPUs (AMD EPYC).", "Together these used 4.6 vCPU-minutes."]}}